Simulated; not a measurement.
{"formula": "Ba3Ti2MoO9", "space_group": "C2/m", "property": "effective masses", "method": {"name": "r²SCAN+U without spin–orbit coupling or phonons, as the bare bands' conductivity masses, averaged over each edge's carriers at 300 K", "program": "The DFT code and BoltzTraP2 26.3.1", "known_error": "We have no test on magnets, whose masses depend strongly on the functional and the U."}, "notes": ["A carrier's mass is the harmonic mean over directions.", "The distance to the next band is the least at one k-point, among the states within 0.1 eV of the edge.", "The moments are held in their order, which a real crystal may have lost at 300 K. Another order, even of nearly the same energy, can halve or double a heavy mass.", "Values are capped at 50 mₑ. A heavier mass is only rough, and the interpolation's noise can make it far too light.", "These masses can depend strongly on the U, and with the same U two codes differed by a quarter in one of our tests. Real carriers in such a crystal may hop as small polarons, which are left out.", "The remaining notes are on the crystal's structure and ground state.", "The gap in r²SCAN+U may be too narrow, but a U on Mo or W can also open a gap in a crystal that is really a metal.", "r²SCAN+U can choose the wrong magnetic order, or give one to a crystal that really has none.", "With a U, an order of the d orbitals can distort a crystal far more than it really does."], "values": {"electron_mass_mₑ": 0.67, "electron_masses_by_direction_mₑ": {"along b": 0.44, "at 20° from [101]": 0.46, "along [10−1]": "over 50"}, "electron_density_of_states_mass_mₑ": 1.6, "effective_density_of_conduction_states_at_300_K_per_cm3": 5.2e+19, "distance_to_the_next_conduction_band_of_its_spin_eV": 0.49, "hole_mass_mₑ": 2.7, "hole_masses_by_direction_mₑ": {"at 5° from [10−1]": 1.2, "at 14° from [101]": 6.7, "along b": 8.5}, "hole_density_of_states_mass_mₑ": 4.4, "effective_density_of_valence_states_at_300_K_per_cm3": 2.3e+20, "distance_to_the_next_valence_band_of_its_spin_eV": 0.01}, "structure": {"cell": {"a": 9.897, "b": 5.672, "c": 6.98, "beta": 90.66}, "sites": [["Ba", "2a", 0, 0, 0], ["Ba", "4i", 0.3334, 0, 0.6683], ["Ti", "4i", 0.3314, 0, 0.1642], ["Mo", "2c", 0, 0, 0.5], ["O", "2b", 0, 0.5, 0], ["O", "4e", 0.25, 0.25, 0], ["O", "4i", 0.1735, 0, 0.3262], ["O", "8j", 0.0825, 0.2515, 0.6687]], "relaxed_in": "r²SCAN+U (U = 1.4 eV on Ti and 2.7 eV on Mo)", "starting_structure": "a calculated one from the Alexandria database"}, "ground_state": {"method": "r²SCAN+U", "program": "dft", "energy_above_hull_meV_per_atom": 4, "magnetic_order": "antiferromagnetic"}, "notes_on_the_results": {"notes": ["Electrons: 0.44 mₑ along b, 0.46 at 20° from [101] and 680 along [10−1], with a harmonic mean of 0.67. Their density-of-states mass, with all bands and valleys, is 1.62 mₑ. At the edge's own wavevector, the next band of its spin lies 0.50 eV higher. Among the states within 0.1 eV of the edge, that vertical distance falls to about 0.49 eV.", "The magnetic cell is twice as large as the crystal's primitive cell. That folds the bands, so the next band can be the same one, brought from another wavevector.", "The remaining notes are on the crystal's structure and ground state.", "The crystal's relaxation began in space group P-3m1 with 15 atoms in the primitive cell, and didn't keep that symmetry."]}, "run_times": {"this_property": ["r²SCAN+U single point with band energies, 5 runs (30 atoms, 112 k-points, spin-polarised): from 55 s (bands at 82 k-points) to 3.0 min (bands at 320 k-points) on 16 vCPUs (AMD EPYC), summing to 9.7 min.", "BoltzTraP2, band interpolation and Boltzmann transport (30 atoms, 8 bands, 604 irreducible k-points): 5 s on 4 vCPUs (Intel Xeon).", "Together these used 2.6 vCPU-hours."]}}